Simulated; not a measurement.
{"series": "dissociative adsorption, as the crystal changes (reaction: GeH₃Cl(g) → GeH₃* + Cl*; face: (111)-2×2 with adatoms; cover of the other sites: none; site: an adatom and the nearest rest atom)", "what_changes": "the crystal", "about": "These values are gathered from the members' own records, and the series may have further members that aren't given here. A pair of members is compared in the methods that have both. The methods disagree on it if two put it in opposite orders, each by more than any stated margin, and it's otherwise too close to tell if one is within that margin. Signs are counted likewise. A percentage is null where the mean size is within the margin. Agreement between methods doesn't show that they're right.", "quantities": [{"quantity": "the barrier from the lowest earlier minimum on the surface to the saddle, in eV", "methods_and_checks": ["Plane-wave PAW DFT on slabs in the DFT code, with no zero-point terms. A learned potential proposed the structures, r²SCAN+rVV10 converged them, and any other method is a single point on those. This sort of step missed our check against measurements. Against 3 measured activation energies of hydrides' and HCl's sticking on Si(001) and Ge(001), with zero-point terms added and the lowest of our mechanisms for each, r²SCAN+rVV10 was off by 0.33 eV on average (98% of their mean size), and too low in each. On the same structures the error was 0.26 eV (77%) in HSE06-D3(BJ), 0.21 eV (62%) in rev-vdW-DF2, 0.19 eV (57%) in RPBE. An apparent activation energy of sticking is only a rough measure of the saddle's energy from the gas. RPBE has no dispersion term, so can put a state that dispersion binds, as it does a large adsorbed molecule, far too high. The methods' agreement is therefore also counted without it."], "members": [{"member": "Ge, at an adatom and the nearest rest atom (bare Ge and bare Ge)", "r²SCAN+rVV10": 0.18, "HSE06-D3(BJ)": 0.2, "rev-vdW-DF2": 0.22, "RPBE": 0.24}, {"member": "Si, at an adatom and the nearest rest atom (bare Si and bare Si)", "r²SCAN+rVV10": 0.49, "HSE06-D3(BJ)": 0.53, "rev-vdW-DF2": 0.46, "RPBE": 0.59}], "agreement": {"margin": 0.03, "all methods but RPBE": {"on_each_member's_sign": {"agree": 2, "disagree": 0}, "on_each_pair's_order": {"agree": 1, "disagree": 0}}, "all methods": {"on_each_member's_sign": {"agree": 2, "disagree": 0}, "on_each_pair's_order": {"agree": 1, "disagree": 0}}, "HSE06-D3(BJ) against r²SCAN+rVV10": {"on_each_member's_sign": {"agree": 2, "disagree": 0}, "on_each_pair's_order": {"agree": 1, "disagree": 0}, "mean_difference": 0.03, "mean_absolute_difference_as_percent_of_the_mean_size": 9.0, "mean_absolute_difference_in_changes_between_members_as_percent_of_their_mean_size": 6.5}, "rev-vdW-DF2 against r²SCAN+rVV10": {"on_each_member's_sign": {"agree": 2, "disagree": 0}, "on_each_pair's_order": {"agree": 1, "disagree": 0}, "mean_difference": 0.005, "mean_absolute_difference_as_percent_of_the_mean_size": 10.4, "mean_absolute_difference_in_changes_between_members_as_percent_of_their_mean_size": 22.6}, "RPBE against r²SCAN+rVV10": {"on_each_member's_sign": {"agree": 2, "disagree": 0}, "on_each_pair's_order": {"agree": 1, "disagree": 0}, "mean_difference": 0.08, "mean_absolute_difference_as_percent_of_the_mean_size": 23.9, "mean_absolute_difference_in_changes_between_members_as_percent_of_their_mean_size": 12.9}}}, {"quantity": "the largest rise on the whole way from the reactants to the products, any desorption included, in eV", "methods_and_checks": ["Plane-wave PAW DFT on slabs in the DFT code, with no zero-point terms. A learned potential proposed the structures, r²SCAN+rVV10 converged them, and any other method is a single point on those. This sort of step missed our check against measurements. Against 3 measured activation energies of hydrides' and HCl's sticking on Si(001) and Ge(001), with zero-point terms added and the lowest of our mechanisms for each, r²SCAN+rVV10 was off by 0.33 eV on average (98% of their mean size), and too low in each. On the same structures the error was 0.26 eV (77%) in HSE06-D3(BJ), 0.21 eV (62%) in rev-vdW-DF2, 0.19 eV (57%) in RPBE. An apparent activation energy of sticking is only a rough measure of the saddle's energy from the gas. RPBE has no dispersion term, so can put a state that dispersion binds, as it does a large adsorbed molecule, far too high. The methods' agreement is therefore also counted without it."], "members": [{"member": "Ge, at an adatom and the nearest rest atom (bare Ge and bare Ge)", "r²SCAN+rVV10": 0.18, "HSE06-D3(BJ)": 0.2, "rev-vdW-DF2": 0.22, "RPBE": 0.43}, {"member": "Si, at an adatom and the nearest rest atom (bare Si and bare Si)", "r²SCAN+rVV10": 0.49, "HSE06-D3(BJ)": 0.53, "rev-vdW-DF2": 0.46, "RPBE": 0.67}], "agreement": {"margin": 0.03, "all methods but RPBE": {"on_each_member's_sign": {"agree": 2, "disagree": 0}, "on_each_pair's_order": {"agree": 1, "disagree": 0}}, "all methods": {"on_each_member's_sign": {"agree": 2, "disagree": 0}, "on_each_pair's_order": {"agree": 1, "disagree": 0}}, "HSE06-D3(BJ) against r²SCAN+rVV10": {"on_each_member's_sign": {"agree": 2, "disagree": 0}, "on_each_pair's_order": {"agree": 1, "disagree": 0}, "mean_difference": 0.03, "mean_absolute_difference_as_percent_of_the_mean_size": 9.0, "mean_absolute_difference_in_changes_between_members_as_percent_of_their_mean_size": 6.5}, "rev-vdW-DF2 against r²SCAN+rVV10": {"on_each_member's_sign": {"agree": 2, "disagree": 0}, "on_each_pair's_order": {"agree": 1, "disagree": 0}, "mean_difference": 0.005, "mean_absolute_difference_as_percent_of_the_mean_size": 10.4, "mean_absolute_difference_in_changes_between_members_as_percent_of_their_mean_size": 22.6}, "RPBE against r²SCAN+rVV10": {"on_each_member's_sign": {"agree": 2, "disagree": 0}, "on_each_pair's_order": {"agree": 1, "disagree": 0}, "mean_difference": 0.215, "mean_absolute_difference_as_percent_of_the_mean_size": 64.2, "mean_absolute_difference_in_changes_between_members_as_percent_of_their_mean_size": 22.6}}}, {"quantity": "the saddle's energy from the gas, in eV", "methods_and_checks": ["Plane-wave PAW DFT on slabs in the DFT code, with no zero-point terms. A learned potential proposed the structures, r²SCAN+rVV10 converged them, and any other method is a single point on those. This sort of step missed our check against measurements. Against 3 measured activation energies of hydrides' and HCl's sticking on Si(001) and Ge(001), with zero-point terms added and the lowest of our mechanisms for each, r²SCAN+rVV10 was off by 0.33 eV on average (98% of their mean size), and too low in each. On the same structures the error was 0.26 eV (77%) in HSE06-D3(BJ), 0.21 eV (62%) in rev-vdW-DF2, 0.19 eV (57%) in RPBE. An apparent activation energy of sticking is only a rough measure of the saddle's energy from the gas. RPBE has no dispersion term, so can put a state that dispersion binds, as it does a large adsorbed molecule, far too high. The methods' agreement is therefore also counted without it."], "members": [{"member": "Ge, at an adatom and the nearest rest atom (bare Ge and bare Ge)", "r²SCAN+rVV10": -0.19, "HSE06-D3(BJ)": -0.32, "rev-vdW-DF2": -0.13, "RPBE": 0.43}, {"member": "Si, at an adatom and the nearest rest atom (bare Si and bare Si)", "r²SCAN+rVV10": 0.09, "HSE06-D3(BJ)": 0.0, "rev-vdW-DF2": 0.06, "RPBE": 0.67}], "agreement": {"margin": 0.03, "all methods but RPBE": {"on_each_member's_sign": {"agree": 1, "disagree": 0, "too_close_to_tell": 1}, "on_each_pair's_order": {"agree": 1, "disagree": 0}}, "all methods": {"on_each_member's_sign": {"agree": 0, "disagree": 1, "too_close_to_tell": 1}, "on_each_pair's_order": {"agree": 1, "disagree": 0}}, "HSE06-D3(BJ) against r²SCAN+rVV10": {"on_each_member's_sign": {"agree": 1, "disagree": 0, "too_close_to_tell": 1}, "on_each_pair's_order": {"agree": 1, "disagree": 0}, "mean_difference": -0.11, "mean_absolute_difference_as_percent_of_the_mean_size": 78.6, "mean_absolute_difference_in_changes_between_members_as_percent_of_their_mean_size": 14.3}, "rev-vdW-DF2 against r²SCAN+rVV10": {"on_each_member's_sign": {"agree": 2, "disagree": 0}, "on_each_pair's_order": {"agree": 1, "disagree": 0}, "mean_difference": 0.015, "mean_absolute_difference_as_percent_of_the_mean_size": 32.1, "mean_absolute_difference_in_changes_between_members_as_percent_of_their_mean_size": 32.1}, "RPBE against r²SCAN+rVV10": {"on_each_member's_sign": {"agree": 1, "disagree": 1}, "on_each_pair's_order": {"agree": 1, "disagree": 0}, "mean_difference": 0.6, "mean_absolute_difference_as_percent_of_the_mean_size": 428.6, "mean_absolute_difference_in_changes_between_members_as_percent_of_their_mean_size": 14.3}}}, {"quantity": "the adsorption energy, in eV", "methods_and_checks": ["Plane-wave PAW DFT on slabs in the DFT code, with no zero-point terms. A learned potential proposed the structures, r²SCAN+rVV10 converged them, and any other method is a single point on those. This sort of step missed our check against measurements. Against 3 measured activation energies of hydrides' and HCl's sticking on Si(001) and Ge(001), with zero-point terms added and the lowest of our mechanisms for each, r²SCAN+rVV10 was off by 0.33 eV on average (98% of their mean size), and too low in each. On the same structures the error was 0.26 eV (77%) in HSE06-D3(BJ), 0.21 eV (62%) in rev-vdW-DF2, 0.19 eV (57%) in RPBE. An apparent activation energy of sticking is only a rough measure of the saddle's energy from the gas. RPBE has no dispersion term, so can put a state that dispersion binds, as it does a large adsorbed molecule, far too high. The methods' agreement is therefore also counted without it."], "members": [{"member": "Ge, at an adatom and the nearest rest atom (bare Ge and bare Ge)", "r²SCAN+rVV10": -0.38, "HSE06-D3(BJ)": -0.52, "rev-vdW-DF2": -0.35, "RPBE": 0.19}, {"member": "Si, at an adatom and the nearest rest atom (bare Si and bare Si)", "r²SCAN+rVV10": -0.4, "HSE06-D3(BJ)": -0.53, "rev-vdW-DF2": -0.41, "RPBE": 0.15}], "agreement": {"margin": 0.03, "all methods but RPBE": {"on_each_member's_sign": {"agree": 2, "disagree": 0}, "on_each_pair's_order": {"agree": 0, "disagree": 0, "too_close_to_tell": 1}}, "all methods": {"on_each_member's_sign": {"agree": 0, "disagree": 2}, "on_each_pair's_order": {"agree": 0, "disagree": 0, "too_close_to_tell": 1}}, "HSE06-D3(BJ) against r²SCAN+rVV10": {"on_each_member's_sign": {"agree": 2, "disagree": 0}, "on_each_pair's_order": {"agree": 0, "disagree": 0, "too_close_to_tell": 1}, "mean_difference": -0.135, "mean_absolute_difference_as_percent_of_the_mean_size": 34.6, "mean_absolute_difference_in_changes_between_members_as_percent_of_their_mean_size": null}, "rev-vdW-DF2 against r²SCAN+rVV10": {"on_each_member's_sign": {"agree": 2, "disagree": 0}, "on_each_pair's_order": {"agree": 0, "disagree": 0, "too_close_to_tell": 1}, "mean_difference": 0.01, "mean_absolute_difference_as_percent_of_the_mean_size": 5.1, "mean_absolute_difference_in_changes_between_members_as_percent_of_their_mean_size": null}, "RPBE against r²SCAN+rVV10": {"on_each_member's_sign": {"agree": 0, "disagree": 2}, "on_each_pair's_order": {"agree": 0, "disagree": 0, "too_close_to_tell": 1}, "mean_difference": 0.56, "mean_absolute_difference_as_percent_of_the_mean_size": 143.6, "mean_absolute_difference_in_changes_between_members_as_percent_of_their_mean_size": null}}}, {"quantity": "the reaction energy, in eV", "methods_and_checks": ["Plane-wave PAW DFT on slabs in the DFT code, with no zero-point terms. A learned potential proposed the structures, r²SCAN+rVV10 converged them, and any other method is a single point on those. This sort of step missed our check against measurements. Against 3 measured activation energies of hydrides' and HCl's sticking on Si(001) and Ge(001), with zero-point terms added and the lowest of our mechanisms for each, r²SCAN+rVV10 was off by 0.33 eV on average (98% of their mean size), and too low in each. On the same structures the error was 0.26 eV (77%) in HSE06-D3(BJ), 0.21 eV (62%) in rev-vdW-DF2, 0.19 eV (57%) in RPBE. An apparent activation energy of sticking is only a rough measure of the saddle's energy from the gas. RPBE has no dispersion term, so can put a state that dispersion binds, as it does a large adsorbed molecule, far too high. The methods' agreement is therefore also counted without it."], "members": [{"member": "Ge, at an adatom and the nearest rest atom (bare Ge and bare Ge)", "r²SCAN+rVV10": -1.43, "HSE06-D3(BJ)": -1.62, "rev-vdW-DF2": -1.15, "RPBE": -0.75}, {"member": "Si, at an adatom and the nearest rest atom (bare Si and bare Si)", "r²SCAN+rVV10": -2.51, "HSE06-D3(BJ)": -2.74, "rev-vdW-DF2": -2.29, "RPBE": -1.82}], "agreement": {"margin": 0.03, "all methods but RPBE": {"on_each_member's_sign": {"agree": 2, "disagree": 0}, "on_each_pair's_order": {"agree": 1, "disagree": 0}}, "all methods": {"on_each_member's_sign": {"agree": 2, "disagree": 0}, "on_each_pair's_order": {"agree": 1, "disagree": 0}}, "HSE06-D3(BJ) against r²SCAN+rVV10": {"on_each_member's_sign": {"agree": 2, "disagree": 0}, "on_each_pair's_order": {"agree": 1, "disagree": 0}, "mean_difference": -0.21, "mean_absolute_difference_as_percent_of_the_mean_size": 10.7, "mean_absolute_difference_in_changes_between_members_as_percent_of_their_mean_size": 3.7}, "rev-vdW-DF2 against r²SCAN+rVV10": {"on_each_member's_sign": {"agree": 2, "disagree": 0}, "on_each_pair's_order": {"agree": 1, "disagree": 0}, "mean_difference": 0.25, "mean_absolute_difference_as_percent_of_the_mean_size": 12.7, "mean_absolute_difference_in_changes_between_members_as_percent_of_their_mean_size": 5.6}, "RPBE against r²SCAN+rVV10": {"on_each_member's_sign": {"agree": 2, "disagree": 0}, "on_each_pair's_order": {"agree": 1, "disagree": 0}, "mean_difference": 0.685, "mean_absolute_difference_as_percent_of_the_mean_size": 34.8, "mean_absolute_difference_in_changes_between_members_as_percent_of_their_mean_size": 0.9}}}]}